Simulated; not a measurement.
{"formula": "CaCo(SO4)2", "space_group": "C2/m", "property": "a calculation that gave no result", "of": {"calculation": "the dielectric response"}, "method": {"name": "the dielectric response, for the crystal as relaxed in r²SCAN+U (U = 2.3 eV on Co)", "program": "dft"}, "notes": ["Perturbation theory here doesn't take r²SCAN+U with spin. So this calculation moves atoms for the vibrations and the Born charges, and takes the electronic permittivity from HSE06, or failing that from PBEsol. It also repeats the whole in PBEsol, for comparison.", "The remaining notes are on the crystal's structure and ground state.", "In our tests on oxides, the gap in r²SCAN with a U missed measured ones by 0.5 eV on average, and was about as often too wide as too narrow.", "r²SCAN+U can choose the wrong magnetic order, or give one to a crystal that really has none."], "structure": {"cell": {"a": 8.007, "b": 5.241, "c": 7.084, "beta": 92.75}, "sites": [["Ca", "2a", 0, 0, 0], ["Co", "2c", 0, 0, 0.5], ["S", "4i", 0.3626, 0, 0.7297], ["O", "4i", 0.248, 0, 0.5631], ["O", "4i", 0.2797, 0, 0.9103], ["O", "8j", 0.0294, 0.2675, 0.2745]], "relaxed_in": "r²SCAN+U (U = 2.3 eV on Co)", "starting_structure": "a calculated one from the Alexandria database"}, "ground_state": {"method": "r²SCAN+U", "program": "dft", "energy_above_hull_meV_per_atom": 17, "magnetic_order": "antiferromagnetic"}, "notes_on_the_results": {"notes": ["With an atom moved, the magnetic atoms' orbitals changed their filling, so the response couldn't be followed."]}, "run_times": {"this_calculation": ["r²SCAN+U single point with Berry-phase polarisation, 8 runs (24 atoms, 45 k-points, spin-polarised): 30 s to 2.4 min each on 16 vCPUs, summing to 10 min."]}}